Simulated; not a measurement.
{"formula": "Ti4SiC2Sb", "space_group": "P-6m2", "property": "orbital make-up of the electronic states", "method": {"name": "r²SCAN, with Löwdin's projections of the states", "program": "our DFT code", "known_error": "In our tests on 61 crystals, our DFT code and VASP agreed within 0.05 eV on a centre and 1 point on a share nine times in ten, but another choice of orbitals often changes a share by 10 to 60% of itself, and typically moves a centre by 0.1 eV, or by 0.3 for an early metal's d and 0.7 for a metal's p."}, "notes": ["Our DFT code projects the states on free atoms' orbitals, made orthogonal by Löwdin's method, and our own script averages over energy, so counts and shares are approximate.", "A shell's centre is the mean energy of the middle 80% of its filled states, over all its element's atoms, and its marks are the means around their 10% and 90% points. Its count includes its share of the bonds, so a formally empty shell has one too.", "Energies are from the Fermi level, and states are counted down to −17 eV. A shell may have gaps between its marks, so its centre is a mean and needn't be a level. Weight in a distant band can pull a mark far out, and the centre too.", "Densities of states are of both spins, and are converged to about 5%, except beside narrow peaks and in dips. Those at the Fermi level are averaged over about 0.1 eV, so beside a steep edge they take in its tail.", "The rest of the states lies in shells that aren't named, such as most elements' outer s, or in no orbital, as between the atoms. Most metals' empty p shells aren't projected on, so their neighbours' counts and shares take in part of that weight.", "These states are calculated without spin–orbit coupling, which would split Sb 5p."], "values": {"filled_shells": {"Ti 3d": {"electrons_per_atom": 2.9, "centre_eV": -2.69, "lower_mark_eV": null, "upper_mark_eV": -0.4}, "Si 3p": {"electrons_per_atom": 2.9, "centre_eV": -3.03, "lower_mark_eV": null, "upper_mark_eV": -1.4}, "C 2p": {"electrons_per_atom": 3.4, "centre_eV": -3.67, "lower_mark_eV": -5.1, "upper_mark_eV": -2.7}, "Sb 5s": {"electrons_per_atom": 1.6, "centre_eV": -10.39, "lower_mark_eV": -13.3, "upper_mark_eV": -5.1}, "Sb 5p": {"electrons_per_atom": 3.5, "centre_eV": null, "lower_mark_eV": null, "upper_mark_eV": -1.6}}, "states_at_the_fermi_level_per_eV_per_atom": 0.47, "mean_states_per_eV_per_atom_in_ranges_from_the_fermi_level": {"−1.5 to 0 eV": 0.36, "−0.3 to 0 eV": 0.43, "0 to 0.3 eV": 0.55, "0 to 1.5 eV": 0.66}, "shares_at_the_fermi_level_percent": {"Ti 3d": 78, "Sb 5p": 9, "Si 3p": 5, "C 2p": 3, "Sb 5s": 1, "the rest": 5}, "states_at_the_fermi_level_per_eV_per_atom_of_its_element": {"Ti 3d": 0.73, "Si 3p": 0.21, "C 2p": 0.052, "Sb 5s": 0.02, "Sb 5p": 0.32}}, "structure": {"cell": {"a": 3.141, "c": 12.996}, "sites": [["Ti", "2g", 0, 0, 0.3276], ["Ti", "2h", "1/3", "2/3", 0.1528], ["Si", "1a", 0, 0, 0], ["C", "2i", "2/3", "1/3", 0.2419], ["Sb", "1d", "1/3", "2/3", 0.5]], "relaxed_in": "r²SCAN", "starting_structure": "a calculated one from the Open Quantum Materials Database"}, "ground_state": {"method": "r²SCAN", "program": "our DFT code", "energy_above_hull_meV_per_atom": 49, "magnetic_order": "none"}, "notes_on_the_results": {"notes": ["Part of Sb 5p lies far down, among the s bands, which pull its lower mark down to −8.6 eV, and can pull its centre too, which comes out at −4.36 eV, so neither is given as a value.", "Part of Ti 3d lies far down, among the s bands, which pull its lower mark down to −7.0 eV, so that isn't given as a value.", "Part of Si 3p lies far down, among the s bands, which pull its lower mark down to −6.7 eV, so that isn't given as a value.", "Within 1.5 eV of the Fermi level the density of states, per eV and atom and averaged over about 0.1 eV, is highest (0.81) at +0.85 eV. Within 1.5 eV of the Fermi level it is lowest (0.26) at −1.05 eV."]}, "run_times": {"this_property": ["Our DFT code, r²SCAN single point with density of states (8 atoms, 507 k-points, 2,880-point k-mesh for the density of states): 35 s on 4 vCPUs (AMD EPYC)."]}}